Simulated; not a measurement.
{"formula": "BaAu2(SO4)4", "space_group": "C2/m", "property": "Seebeck coefficient against doping and temperature", "of": {"carriers": "electrons"}, "method": {"name": "Boltzmann equation at a constant relaxation time, on HSE06's bands with spin–orbit coupling, as our own script fitted them to its levels and r²SCAN's", "program": "The DFT code and BoltzTraP2 26.3.1", "known_error": "In our only tests with gaps over 1 eV in r²SCAN, on three oxides and TiCoSb, whose gaps reach 2.2 eV, it fell short of all 14 measured coefficients, typically by a third. Our checks add no k-points between the lines that a note describes, so a value can occasionally be off by several times what they show, above all where many bands cross near an edge, as in a supercell."}, "notes": ["Each mass is that of one parabolic band with as many electrons and the same conductivity or Seebeck coefficient.", "While one sign of carrier conducts, the coefficient depends on how the relaxation time changes with energy, and not on its length. The second set of values has scattering in proportion to the density of states, which in doped crystals missed measurements by more, nearly always falling short, and sometimes had the wrong sign.", "Doping only moves the Fermi level in the static crystal's bands, which is crude at 10²¹ per cm³. Phonon drag and polarons are left out, and whether the crystal can be so doped or so heated isn't calculated.", "The remaining notes are on the crystal's structure and ground state.", "In our tests on compounds of Rh, Ir, Pd, Pt or Au with oxygen or a halogen, the gap in r²SCAN was typically 30 to 50% narrower than HSE06's, which may itself be too wide."], "caution": "Some of these results are doubtful; see the notes after them.", "values": {"net_doping_per_cm3": [1e+18, 1e+19, 1e+20, 1e+21], "seebeck_coefficient_microvolt_per_K": {"300 K": [-750, -551, -352, -142], "600 K": [-788, -589, -391, -190], "900 K": [-812, -613, -415, -215]}, "seebeck_coefficient_with_scattering_by_density_of_states_microvolt_per_K": {"300 K": [-760, -561, -363, -161], "600 K": [-828, -630, -432, -237], "900 K": [-848, -650, -452, -252]}, "seebeck_coefficient_by_axis_microvolt_per_K": {"best conducting": {"300 K": [-758, -560, -361, -153], "600 K": [-818, -620, -422, -226], "900 K": [-842, -643, -445, -245]}, "second": {"300 K": [-742, -543, -343, -132], "600 K": [-747, -548, -349, -136], "900 K": [-753, -554, -355, -144]}, "third": {"300 K": [-738, -539, -339, -125], "600 K": [-751, -553, -354, -144], "900 K": [-764, -566, -366, -160]}}, "conductivity_over_relaxation_time_1e18_per_ohm_m_s": {"300 K": [0.0013, 0.013, 0.13, 1.1], "600 K": [0.00083, 0.0083, 0.082, 0.74], "900 K": [0.00069, 0.0069, 0.068, 0.64]}, "conductivity_over_relaxation_time_by_axis_1e18_per_ohm_m_s": {"best conducting": {"300 K": [0.0019, 0.019, 0.19, 1.7], "600 K": [0.0014, 0.014, 0.14, 1.3], "900 K": [0.0014, 0.014, 0.14, 1.3]}, "second": {"300 K": [0.0019, 0.019, 0.19, 1.6], "600 K": [0.001, 0.01, 0.098, 0.83], "900 K": [0.00065, 0.0065, 0.064, 0.54]}, "third": {"300 K": [0.00014, 0.0014, 0.014, 0.12], "600 K": [7.6e-05, 0.00075, 0.0074, 0.063], "900 K": [5.1e-05, 0.00051, 0.005, 0.043]}}, "fermi_level_above_the_conduction_band_bottom_eV": {"300 K": [-0.19, -0.13, -0.07, -0.01], "600 K": [-0.41, -0.29, -0.17, -0.05], "900 K": [-0.64, -0.46, -0.28, -0.09]}, "conductivity_mass_in_electron_masses": {"300 K": [21, 21, 22, 25], "600 K": [34, 34, 34, 38], "900 K": [41, 41, 41, 44]}, "seebeck_mass_in_electron_masses": {"300 K": [7.3, 7.3, 7.1, 5.7], "600 K": [4.9, 4.9, 4.8, 4.4], "900 K": [3.9, 3.9, 3.9, 3.6]}, "highest_power_factor_over_relaxation_time_1e10_W_per_m_K2_s": {"300 K": 2.6, "600 K": 2.7, "900 K": 3.0}, "doping_at_that_power_factor_per_cm3": {"300 K": 5e+20, "600 K": 9e+20, "900 K": 1e+21}, "seebeck_coefficient_at_that_power_factor_microvolt_per_K": {"300 K": -204, "600 K": -197, "900 K": -215}, "gap_of_these_bands_eV": 3.65}, "structure": {"cell": {"a": 9.74, "b": 9.14, "c": 9.209, "beta": 112.21}, "sites": [["Ba", "2a", 0, 0, 0], ["Au", "2c", 0, 0, 0.5], ["Au", "2d", 0, 0.5, 0.5], ["S", "8j", 0.1579, 0.2494, 0.7262], ["O", "8j", 0.0208, 0.3483, 0.6634], ["O", "8j", 0.1369, 0.1637, 0.8474], ["O", "8j", 0.1583, 0.1515, 0.5909], ["O", "8j", 0.2077, 0.1662, 0.23]], "relaxed_in": "r²SCAN", "starting_structure": "a calculated one from the Materials Project"}, "ground_state": {"method": "r²SCAN", "program": "dft", "energy_above_hull_meV_per_atom": 0, "magnetic_order": "none"}, "notes_on_the_results": {"notes": ["The electrons are so heavy that they may hop rather than move in bands, which the calculation assumes.", "The bands are r²SCAN's, corrected by a fit to HSE06's own levels at 36 k-points. Near the edges the fit misses a point that is left out of it by about 5 meV, on average.", "The bands have a gap of 3.65 eV, against a gap of 2.34 eV in r²SCAN with spin–orbit coupling.", "Within 0.3 eV of their bottom, the conduction bands have minima at the zone-boundary point k = (0, 1, 0) (one valley) and at the zone-boundary point k = (0.5, 0.5, −0.5) (one valley, 0.14 eV higher). Here k is in the reciprocal axes of the conventional cell. Valleys with a barrier of under 15 meV between them count as one. Where two bands cross, the interpolation can make the crossing look like a valley.", "The sums count the calculated bands' states within 1.2 eV of the band edges, with BoltzTraP2's limit on the Fermi function's argument (fd._FD_XMAX) set to 60. For the second set, our script finds the mean squared velocity at each energy in bins of 0.005 meV, on up to eight randomly shifted k-meshes.", "BoltzTraP2 interpolated the bands from 174 k-points that symmetry leaves distinct, and misses further points near the edges by about 1 meV. The crystal's lattice planes lie up to 8.5 Å apart, so each k-point near a band edge was put on a line of 12 across the zone, at right angles to those planes. As a check, the sums were repeated with lines of half as many, and with a Fourier series that is smoother from one line to the next, each time with other random shifts. That changes the given tables of Seebeck coefficients and conductivities by 1% or less, with a coefficient's size taken as at least 86 μV/K and at most 500.", "The values without an axis are for grains of all orientations side by side. In so low a symmetry the axes are the conductivity's principal ones, which are found anew at each doping and temperature. It can conduct under 5% as well along the third as it does at best, so the coefficient there is of little use.", "The highest power factor is sought among the dopings of 10¹⁷ to 10²¹ per cm³ that give the coefficient the carriers' own sign, and leave the Fermi level within 0.5 eV of the gap. At 900 K it is still rising at one of those limits."]}, "run_times": {"this_property": ["r²SCAN+SOC single point with band energies, 6 runs (23 atoms, 32 k-points): from 21 s (bands at 6 k-points) to 2.9 min (bands at 70 k-points) on 16 vCPUs, summing to 7.8 min.", "Gaussian-process model of a hybrid's correction to the bands, 3 runs: 1 to 2 s each on 4 vCPUs (AMD EPYC), summing to 5 s.", "HSE06+SOC single point with band energies, 3 runs (23 atoms, 12 k-points, light settings): from 99 s (bands at 9 k-points) to 2.3 min (bands at 12 k-points) on 32 vCPUs (AMD EPYC), summing to 5.7 min.", "BoltzTraP2, band interpolation and Boltzmann transport, 3 runs (23 atoms, 14 bands): from 16 s (90 irreducible k-points) to 20 s (174 irreducible k-points) on 4 vCPUs (AMD EPYC), summing to 54 s.", "BoltzTraP2, band interpolation and search for valleys (23 atoms, 14 bands, 40 irreducible k-points): 3 s on 4 vCPUs (AMD EPYC).", "Together these used 5.2 vCPU-hours."]}}